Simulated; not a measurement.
{"formula": "Mg3Rh3CuZn2", "space_group": "P-62m", "property": "plasma frequency and Fermi velocity", "method": {"name": "r²SCAN", "program": "The DFT code and BoltzTraP2 26.3.1", "known_error": "In our tests on 28 metals, its plasma frequencies missed the measured ones by 13% in the median and were mostly too high, most of all in the magnets Fe and FeSn, at 1.7 and 2.6 times the measured."}, "notes": ["BoltzTraP2 interpolated the bands from 144 irreducible k-points. The sums over the Fermi surface are at 300 K, without spin–orbit coupling. The plasma frequency is Drude's, unscreened. All electrons are taken to have one mean free path λ, which isn't calculated. Correlations that make electrons heavier are left out."], "values": {"plasma_frequency_eV": 5.04, "rms_fermi_velocity_1e5_m_per_s": 6.76, "resistivity_times_mean_free_path_1e-16_ohm_m2": 13.8, "lowest_plasma_frequency_eV": 4.0, "highest_plasma_frequency_eV": 5.49, "resistivity_times_mean_free_path_along_best_axis_1e-16_ohm_m2": 12.4, "resistivity_times_mean_free_path_along_worst_axis_1e-16_ohm_m2": 18.0}, "structure": {"cell": {"a": 7.12, "c": 2.953}, "sites": [["Mg", "3f", 0.2853, 0, 0], ["Rh", "3g", 0.6258, 0, 0.5], ["Cu", "1b", 0, 0, 0.5], ["Zn", "2c", "1/3", "2/3", 0]], "relaxed_in": "r²SCAN", "starting_structure": "a calculated one from the Alexandria database"}, "ground_state": {"method": "r²SCAN", "program": "dft", "energy_above_hull_meV_per_atom": 78, "magnetic_order": "none"}, "notes_on_the_results": {"notes": ["The plasma frequency is 5.49 eV in the ab plane and 4.00 along c, with a root mean square of 5.04. On their own k-mesh, these sums have 0.31 states per eV and atom at the Fermi level.", "The resistivity times λ is 12.4 × 10⁻¹⁶ Ω m² in the ab plane and 18.0 along c, with a harmonic mean of 13.8."]}, "run_times": {"this_property": ["r²SCAN single point with band energies, 2 runs (9 atoms, 468 k-points): 26 s (bands at 72 k-points) and 37 s (bands at 144 k-points) on 4 vCPUs (Intel Xeon).", "r²SCAN single point with band energies (9 atoms, 468 k-points, bands at 320 k-points): 20 s on 16 vCPUs (AMD EPYC).", "BoltzTraP2, band interpolation and Boltzmann transport, 2 runs (9 atoms, 7 bands): 6 s (72 irreducible k-points) and 7 s (144 irreducible k-points) on 4 vCPUs (AMD EPYC).", "Together these used 10 vCPU-minutes."]}}